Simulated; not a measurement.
{"formula": "GaMo4S8", "space_group": "F-43m", "property": "electric field gradients and quadrupole couplings", "method": {"name": "r²SCAN", "program": "dft", "known_error": "In our tests on 74 crystals, none a known magnet or with a U, 83 quadrupole couplings lay typically 10% from the measured ones, but small ones can be far off, and in four salts with nearly degenerate d orbitals Fe's Mössbauer splittings were mostly 1.6 to 3 times too large."}, "notes": ["The gradients are for atoms at rest. Vzz is the tensor's principal value of largest size. A coupling is the size of eQVzz/h, for the isotope's tabulated quadrupole moment Q (Stone, IAEA, INDC(NDS)-0833, 2021). A site's number counts its element's sites in the structure's order.", "The remaining notes are on the crystal's structure and ground state.", "r²SCAN can choose the wrong magnetic order, or give one to a crystal that really has none."], "caution": "The crystal's structure or ground state is in some doubt; see the notes after the results.", "structure": {"cell": {"a": 9.791}, "sites": [["Ga", "4a", 0, 0, 0], ["Mo", "16e", 0.3984, 0.3984, 0.3984], ["S", "16e", 0.135, 0.135, 0.135], ["S", "16e", 0.6331, 0.6331, 0.6331]], "relaxed_in": "r²SCAN", "starting_structure": "a measured one from the Crystallography Open Database"}, "values": {"sites": {"Ga": {"Vzz_1e21_V_per_m2": 0.63, "asymmetry": 0.0, "isotope": "69Ga", "quadrupole_coupling_size_MHz": 2.59, "highest_NQR_line_MHz": 1.29}, "Mo": {"Vzz_1e21_V_per_m2": 3.2, "asymmetry": 0.0, "isotope": "95Mo", "quadrupole_coupling_size_MHz": 1.7, "highest_NQR_line_MHz": 0.51}, "S1": {"Vzz_1e21_V_per_m2": 5.82, "asymmetry": 0.04, "Vzz_axis": "along ⟨111⟩ (towards a neighbouring Ga)", "isotope": "33S", "quadrupole_coupling_size_MHz": 9.77, "highest_NQR_line_MHz": 4.89}, "S2": {"Vzz_1e21_V_per_m2": -5.03, "asymmetry": 0.04, "isotope": "33S", "quadrupole_coupling_size_MHz": 8.43, "highest_NQR_line_MHz": 4.22}}}, "ground_state": {"method": "r²SCAN", "program": "dft", "energy_above_hull_meV_per_atom": 0, "magnetic_order": "ferromagnetic", "kind_of_order_is_decided_in_this_method": false}, "notes_on_the_results": {"notes": ["By Löwdin's projections, S1's p orbital along the axis of Vzz holds 1.43 electrons, and the two across it 1.59 each on average; S2's p orbital along the axis of Vzz holds 1.50 electrons, and the two across it 1.40 each on average. These counts move charge from anions to cations, so they compare only between sites with like neighbours, and to about 0.03 electron. So small an imbalance says little about the gradient.", "The gradients are those of the magnetic state, whose order, uneven filling of the orbitals or slight distortion can give a site a gradient or an asymmetry that the structure's symmetry forbids. Where it makes a site's atoms differ, the largest is given. Vzz runs from −5.03 to −3.79 at S2 and from +1.84 to +3.20 at Mo. An NQR line leaves out the hyperfine field of that order, which would split it.", "The remaining notes are on the crystal's structure and ground state.", "The magnetic order is undecided, since the lowest states are too close to rank with confidence.", "A distortion to a lower symmetry strains the crystal by up to 1.2% and shifts atoms by up to 0.05 Å, which is averaged out in the structure that is given.", "In r²SCAN, a gap as narrow as this crystal's is often half the real one, or less."]}, "run_times": {"this_property": ["r²SCAN single point with electric field gradients (13 atoms, 243 k-points, spin-polarised): 12 s on 16 vCPUs (AMD EPYC).", "r²SCAN single point (13 atoms, 243 k-points, spin-polarised): 14 s on 16 vCPUs (AMD EPYC).", "Together these used 6.9 vCPU-minutes."]}}